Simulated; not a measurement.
{"material": "amorphous SiO₂/largely crystalline HfO₂ with an oxide layer of 75% Li and 25% Na", "family": "dipole layers between amorphous silica and largely crystalline hafnia", "design": {"dopant": "Li", "codopant": "Na", "share": 25}, "added_cations_1e14_per_cm2": {"Li": 5.44, "Na": 1.81}, "method": "Learned potentials made this structure. NEP89 quenched the two films, and PET-MAD relaxed them, and then, with every mass set to 25 u, melted the middle of the stack at 5000 K, held it at 3200 K for 4.5 ps, cooled it to 1400 K in 9 ps and then to 100 K, and relaxed it. r²SCAN at 500 eV (PAW, Γ point, dipole correction) then relaxed it for up to 12 steps, towards 0.12 eV/Å. Atoms tagged 0 stayed where the potentials put them, and those tagged 2 moved as one body. The undoped stacks' and crystalline oxides' values were calculated beforehand in the DFT code, with the same PAW files. A threshold shift is the vacuum step of a blank, which is the same stack with a layer of HfO₂, less this stack's.", "check_against_measurements": "This method missed its check: for six elements, differences between mean shifts were 0.32 V off, where 0.25 was allowed and predicting no change gives 0.44. That supports a large change's direction, and not its size. The other quantities are unchecked. No measured shift was compared for Li. No measured shift was compared for Na.", "limits": "There is no silicon channel, gate metal or fixed charge, and the layer was put at the interface by hand. The potentials have no explicit long-range electrostatics. PET-MAD's energies favour large dipoles more than r²SCAN's do, so it probably exaggerates differences between layers. The slab's free faces can set its gap. The melt's height is fixed by an assumed volume for each oxide, which the added thickness mostly repeats.", "note": "This is one small glass. Its step scatters from glass to glass by 0.6 to 1.2 V, depending on the layer, so only the mean of many is a prediction. A state's shares are as the DFT code divides it among the atoms, and another division would give other shares.", "zero_of_the_shifts": "The blank only adds HfO₂ to HfO₂, which should shift nothing, yet its vacuum step lies 0.26 ± 0.05 V from that of the stack with no layer, for an unknown cause. So the zero of these shifts is unsure by about that much, and those from the blank were mostly more negative than the measured ones.", "threshold_shift_of_all_cells_V": {"mean": -1.028, "standard_error": 0.078, "cells": 127, "mean_from_the_stack_with_no_layer": -0.762}, "r2SCAN": {"vacuum_step_hafnia_less_silica_eV": -0.115, "slab_gap_eV": 4.314, "highest_filled_state_shares": {"O": 0.95, "Si": 0.0, "Hf": 0.05, "Li": 0.0, "Na": 0.0}, "lowest_empty_state_shares": {"O": 0.65, "Si": 0.22, "Hf": 0.06, "Li": 0.04, "Na": 0.02}, "threshold_shift_V": -0.619, "largest_force_left_eV_per_angstrom": 0.525, "dopants": {"Li": {"effective_coordination_number": 2.97, "oxygen_bond_angstrom": 1.937, "share_of_its_oxygens_on_Si": 0.62, "share_of_its_oxygens_on_Hf": 0.62}, "Na": {"effective_coordination_number": 5.18, "oxygen_bond_angstrom": 2.429, "share_of_its_oxygens_on_Si": 0.8, "share_of_its_oxygens_on_Hf": 0.3}}, "Si_O_Si_bridges": 42, "oxygens_on_one_Si": 13, "O_O_bonds": 0}, "structure_from_the_learned_potentials": {"cell_angstrom": [10.5, 10.5, 28.0], "elements": "O O Si O O O O O O O Si O O O Si Si O O Si Si O O Si Si O O Si O Si Si O Si Si Si Si Si O Si Si O Si O Si O O O O O Si O O O O O O Si O O O O O O O Si O O Si O O O O O O Hf Hf Hf O O O Hf O O O O O Hf O O O Hf Hf Hf O O O Hf O O O O O Hf O O O O O O O Hf O O O O Hf O Hf O O Hf Hf O O O Hf O O O O O Hf O Hf Hf Hf Hf O Hf O O O Hf O Hf Li O Li Na Li Li Na Li O Li O O", "tags": "101000101101001011110110100000111000111111111010111100001000001000010111221122212111221111121222212112122121221211111212211122222221111211122221111111111111", "positions_angstrom": [[8.472, 8.736, 10.341], [10.096, 2.97, 6.378], [0.922, 10.105, 11.438], [10.276, 7.886, 8.502], [8.275, 9.634, 7.858], [0.673, 5.413, 7.62], [8.189, 4.816, 10.787], [6.567, 9.819, 5.713], [1.301, 6.336, 10.098], [0.694, 0.439, 15.207], [7.968, 6.648, 6.727], [4.968, 3.764, 13.454], [10.433, 0.871, 7.923], [6.603, 4.826, 8.719], [4.238, 4.027, 12.056], [10.237, 1.318, 6.368], [4.471, 8.668, 12.45], [7.684, 2.207, 12.746], [9.297, 1.569, 12.564], [1.667, 6.059, 11.706], [8.426, 7.992, 5.872], [2.5, 9.935, 11.488], [3.966, 9.392, 11.099], [3.906, 7.888, 8.277], [2.27, 7.344, 12.494], [9.047, 0.356, 5.744], [1.273, 0.52, 8.754], [5.052, 3.951, 6.898], [8.095, 9.594, 6.245], [8.754, 8.41, 8.81], [7.32, 2.743, 10.023], [3.297, 8.107, 13.549], [3.692, 1.667, 10.19], [2.573, 0.771, 6.214], [4.541, 2.48, 7.349], [5.128, 10.182, 6.378], [2.548, 9.395, 14.209], [0.358, 2.002, 15.2], [8.921, 8.949, 11.896], [3.71, 7.144, 14.762], [6.708, 4.294, 10.202], [2.915, 4.939, 11.882], [6.244, 10.36, 15.229], [3.688, 2.572, 11.517], [0.387, 5.425, 12.422], [2.347, 10.496, 7.65], [8.402, 7.796, 12.825], [4.578, 6.407, 8.129], [8.863, 3.396, 10.187], [0.438, 0.856, 12.318], [5.404, 4.572, 11.046], [9.703, 2.542, 11.217], [7.896, 7.128, 8.296], [5.435, 1.147, 7.06], [3.135, 2.264, 6.552], [9.962, 4.317, 7.341], [8.552, 0.049, 12.178], [4.354, 2.448, 8.955], [2.32, 7.533, 8.039], [6.473, 6.124, 6.37], [8.878, 5.3, 6.617], [1.109, 0.936, 5.533], [4.06, 8.426, 9.804], [0.96, 6.769, 8.514], [9.624, 3.639, 8.787], [4.681, 8.892, 7.264], [5.628, 5.337, 7.521], [2.131, 1.538, 9.705], [3.78, 10.468, 5.454], [0.069, 8.873, 12.068], [6.276, 8.827, 14.875], [0.593, 10.054, 9.849], [5.674, 5.531, 20.535], [6.928, 2.029, 22.116], [8.364, 3.669, 17.173], [5.577, 2.116, 18.254], [8.397, 5.533, 20.722], [5.674, 2.03, 20.534], [5.636, 0.28, 22.491], [2.872, 7.124, 16.952], [5.635, 7.286, 22.491], [7.73, 0.633, 15.182], [3.959, 8.962, 16.894], [9.704, 7.181, 18.862], [0.382, 3.782, 22.483], [9.513, 7.282, 21.009], [1.598, 5.532, 16.483], [7.495, 9.04, 18.25], [6.828, 4.099, 18.313], [6.417, 2.562, 14.232], [8.34, 0.053, 17.153], [6.931, 9.028, 22.116], [4.105, 5.402, 16.871], [3.149, 2.032, 20.73], [5.677, 9.027, 20.533], [9.511, 3.782, 21.008], [0.382, 0.281, 22.484], [6.561, 6.714, 17.174], [8.398, 9.031, 20.722], [4.372, 3.726, 18.901], [8.981, 8.788, 16.122], [4.261, 7.284, 21.021], [1.401, 8.615, 16.702], [8.078, 7.28, 22.539], [2.823, 3.782, 22.543], [4.529, 7.324, 18.855], [5.635, 3.784, 22.491], [1.647, 3.01, 15.237], [8.076, 3.782, 22.535], [1.673, 9.03, 22.116], [9.722, 3.716, 18.85], [0.381, 7.281, 22.484], [6.067, 0.054, 16.876], [9.967, 2.285, 16.584], [5.427, 5.496, 18.391], [7.564, 1.829, 17.826], [0.527, 1.98, 18.451], [0.424, 5.526, 20.527], [4.586, 2.568, 16.581], [1.675, 5.529, 22.115], [6.93, 5.532, 22.116], [2.049, 1.153, 17.491], [4.648, 0.371, 18.939], [7.447, 3.686, 15.43], [9.512, 0.282, 21.01], [3.146, 9.034, 20.73], [2.822, 0.282, 22.546], [3.147, 5.533, 20.729], [0.421, 2.03, 20.528], [8.078, 0.28, 22.538], [4.262, 0.282, 21.022], [9.758, 0.377, 18.664], [8.429, 7.371, 17.346], [2.408, 10.14, 16.153], [5.438, 9.133, 18.328], [4.263, 3.784, 21.019], [1.882, 6.896, 18.642], [2.926, 3.716, 16.766], [1.691, 3.721, 18.324], [0.423, 9.027, 20.528], [8.394, 2.031, 20.722], [1.675, 2.031, 22.115], [2.821, 7.282, 22.544], [0.505, 5.495, 18.312], [0.799, 8.515, 18.726], [5.313, 0.876, 14.387], [8.003, 8.523, 14.463], [1.279, 3.113, 12.339], [6.934, 1.1, 11.302], [9.113, 6.089, 12.115], [0.29, 5.214, 14.723], [0.609, 9.419, 14.109], [4.621, 0.342, 10.572], [5.504, 7.259, 15.384], [9.345, 5.515, 16.873], [9.921, 2.373, 13.908]]}, "structure_after_r2SCAN": {"cell_angstrom": [10.5, 10.5, 28.0], "elements": "O O Si O O O O O O O Si O O O Si Si O O Si Si O O Si Si O O Si O Si Si O Si Si Si Si Si O Si Si O Si O Si O O O O O Si O O O O O O Si O O O O O O O Si O O Si O O O O O O Hf Hf Hf O O O Hf O O O O O Hf O O O Hf Hf Hf O O O Hf O O O O O Hf O O O O O O O Hf O O O O Hf O Hf O O Hf Hf O O O Hf O O O O O Hf O Hf Hf Hf Hf O Hf O O O Hf O Hf Li O Li Na Li Li Na Li O Li O O", "tags": "101000101101001011110110100000111000111111111010111100001000001000010111221122212111221111121222212112122121221211111212211122222221111211122221111111111111", "positions_angstrom": [[8.41, 8.722, 10.315], [10.096, 2.97, 6.378], [0.902, 10.014, 11.448], [10.276, 7.886, 8.502], [8.275, 9.634, 7.858], [0.673, 5.413, 7.62], [8.17, 4.765, 10.784], [6.567, 9.819, 5.713], [1.271, 6.316, 10.073], [0.651, 0.136, 15.204], [7.968, 6.648, 6.727], [4.825, 3.824, 13.458], [10.433, 0.871, 7.923], [6.603, 4.826, 8.719], [4.185, 4.022, 12.006], [10.237, 1.318, 6.368], [4.534, 8.572, 12.351], [7.616, 2.128, 12.798], [9.21, 1.492, 12.549], [1.631, 6.022, 11.663], [8.426, 7.992, 5.872], [2.494, 9.868, 11.484], [3.96, 9.37, 11.074], [3.906, 7.888, 8.277], [2.274, 7.295, 12.434], [9.047, 0.356, 5.744], [1.273, 0.52, 8.754], [5.052, 3.951, 6.898], [8.095, 9.594, 6.245], [8.754, 8.41, 8.81], [7.288, 2.711, 9.977], [3.381, 7.997, 13.436], [3.686, 1.648, 10.174], [2.573, 0.771, 6.214], [4.541, 2.48, 7.349], [5.128, 10.182, 6.378], [2.754, 9.329, 14.11], [0.484, 1.725, 15.008], [8.9, 8.887, 11.86], [3.795, 6.953, 14.584], [6.696, 4.258, 10.19], [2.867, 4.899, 11.757], [6.414, 10.061, 15.036], [3.702, 2.533, 11.515], [0.366, 5.368, 12.38], [2.347, 10.496, 7.65], [8.351, 7.706, 12.739], [4.578, 6.407, 8.129], [8.831, 3.344, 10.167], [0.395, 0.786, 12.262], [5.392, 4.532, 11.037], [9.638, 2.474, 11.201], [7.896, 7.128, 8.296], [5.435, 1.147, 7.06], [3.135, 2.264, 6.552], [9.962, 4.317, 7.341], [8.508, -0.023, 12.128], [4.354, 2.448, 8.955], [2.32, 7.533, 8.039], [6.473, 6.124, 6.37], [8.878, 5.3, 6.617], [1.109, 0.936, 5.533], [4.064, 8.418, 9.782], [0.96, 6.769, 8.514], [9.624, 3.639, 8.787], [4.681, 8.892, 7.264], [5.628, 5.337, 7.521], [2.122, 1.555, 9.697], [3.78, 10.468, 5.454], [0.033, 8.755, 11.963], [6.329, 8.485, 14.89], [0.632, 10.021, 9.831], [5.82, 5.183, 20.241], [7.075, 1.681, 21.822], [8.515, 3.343, 16.964], [5.799, 1.738, 17.924], [8.543, 5.185, 20.427], [5.821, 1.681, 20.24], [5.783, -0.068, 22.197], [3.046, 6.814, 16.708], [5.781, 6.938, 22.196], [8.007, 0.005, 15.01], [3.999, 8.71, 16.752], [9.818, 6.844, 18.582], [0.528, 3.433, 22.188], [9.659, 6.933, 20.715], [1.788, 5.157, 16.24], [7.624, 8.708, 17.847], [6.961, 3.633, 18.148], [6.158, 2.53, 14.241], [8.64, -0.336, 16.895], [7.077, 8.68, 21.822], [4.258, 5.087, 16.589], [3.295, 1.684, 20.436], [5.823, 8.678, 20.238], [9.658, 3.433, 20.714], [0.529, -0.068, 22.189], [6.787, 6.184, 16.883], [8.545, 8.682, 20.428], [4.48, 3.312, 18.516], [9.304, 8.315, 15.848], [4.407, 6.936, 20.726], [1.506, 8.309, 16.383], [8.224, 6.931, 22.245], [2.97, 3.433, 22.248], [4.718, 6.97, 18.522], [5.782, 3.435, 22.197], [1.836, 2.641, 14.938], [8.222, 3.433, 22.24], [1.82, 8.682, 21.822], [9.889, 3.399, 18.614], [0.528, 6.933, 22.189], [6.058, -0.086, 16.626], [10.203, 2.148, 16.412], [5.585, 5.101, 18.098], [7.817, 1.424, 17.54], [0.744, 1.737, 18.195], [0.571, 5.177, 20.232], [4.952, 2.383, 16.115], [1.821, 5.181, 21.821], [7.076, 5.183, 21.822], [2.368, 1.112, 17.168], [4.78, 0.052, 18.68], [7.498, 3.432, 15.298], [9.658, -0.066, 20.716], [3.293, 8.686, 20.436], [2.969, -0.066, 22.251], [3.293, 5.185, 20.435], [0.568, 1.681, 20.234], [8.224, -0.068, 22.244], [4.409, -0.066, 20.727], [10.093, 0.008, 18.322], [8.594, 6.961, 17.044], [2.529, 9.906, 15.986], [5.567, 8.843, 18.034], [4.409, 3.436, 20.725], [2.005, 6.622, 18.369], [3.091, 3.369, 16.537], [1.873, 3.47, 18.133], [0.57, 8.678, 20.234], [8.541, 1.682, 20.428], [1.822, 1.683, 21.82], [2.967, 6.933, 22.249], [0.675, 5.179, 18.049], [0.874, 8.196, 18.417], [5.627, 0.568, 14.044], [8.101, 8.41, 14.387], [1.259, 2.966, 12.166], [6.846, 0.952, 11.476], [9.09, 6.028, 12.094], [0.328, 4.808, 14.579], [0.318, 8.702, 14.915], [4.6, 0.322, 10.551], [5.656, 6.804, 15.058], [9.539, 5.156, 16.604], [9.926, 2.235, 13.874]]}, "run_times": ["melt and quench of 2 cells with the learned potential PET-MAD, 64 runs (156 atoms): 2,222 to 4,991 s each on 4 vCPUs (AMD EPYC, Intel Xeon).", "r²SCAN relaxation, 127 runs (156 atoms): 95 to 758 s each on 16 vCPUs (AMD EPYC, Intel Xeon).", "HSE06 single point, 4 runs (156 atoms): 324 to 595 s each on 16 vCPUs (AMD EPYC, Intel Xeon)."]}